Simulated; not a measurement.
{"formula": "Ba3As2P4O16", "space_group": "C2/c", "property": "point defect", "of": {"defect": "As vacancy"}, "method": {"name": "r²SCAN supercell at one k-point, searched from several starting structures in PBEsol, corrected for its size, and set against HSE06's band edges", "program": "VASP 6.6.1, with our DFT code for the band edges and the permittivity, and pydefect 0.10.1 for the correction"}, "notes": ["Charges from +3 to −3 were calculated, in a supercell of 100 atoms whose images lie 11.2 Å apart. There, at one mean-value k-point, away from Γ, VASP relaxed 45 defect structures with PBEsol, and then, with r²SCAN, the best at each charge that the defect held. A relaxation stops, often at its first step in the second functional, once it is predicted to gain under 4 meV more in the first or 8 meV in the second, and that gain is counted. One that runs out of steps may have up to 50 meV left. The size correction (after Kumagai and Oba) uses a static permittivity of 7.0 to 10.0 by axis.", "Only the nearest neighbours are listed, so longer bonds may be left out.", "The remaining notes are on the crystal's structure and ground state.", "The gap in r²SCAN is typically 20 to 30% too narrow, by our tests."], "caution": "Some of these results are doubtful; see the notes after them.", "structure": {"cell": {"a": 20.761, "b": 8.51, "c": 8.934, "beta": 107.73}, "sites": [["Ba", "4e", 0, 0.0321, 0.25], ["Ba", "8f", 0.2125, 0.0695, 0.7742], ["As", "8f", 0.0946, 0.4818, 0.6779], ["P", "8f", 0.1185, 0.2011, 0.0099], ["P", "8f", 0.1413, 0.3057, 0.4436], ["O", "8f", 0.0657, 0.2972, 0.3834], ["O", "8f", 0.0838, 0.07, 0.072], ["O", "8f", 0.0844, 0.3641, 0.0389], ["O", "8f", 0.1027, 0.1924, 0.8319], ["O", "8f", 0.163, 0.381, 0.6169], ["O", "8f", 0.1647, 0.4337, 0.339], ["O", "8f", 0.1823, 0.1588, 0.4561], ["O", "8f", 0.1945, 0.2054, 0.0928]], "relaxed_in": "r²SCAN", "starting_structure": "a guess, made by putting other elements into another crystal's structure, and relaxing or resizing it with learned potentials"}, "values": {"stable_charges": null, "transition_levels": null, "formation_energy_with_fermi_level_at_valence_band_top_eV": null, "formation_energy_with_fermi_level_in_mid_gap_eV": null}, "ground_state": {"method": "r²SCAN", "program": "our DFT code", "energy_above_hull_meV_per_atom": 0, "magnetic_order": "none"}, "notes_on_the_results": {"notes": ["The band edges are HSE06's, by our DFT code, 6.2 eV apart. Aligned by the mean electrostatic potential, HSE06's valence-band top lies 0.79 eV below r²SCAN's, and its conduction-band bottom 0.40 eV above r²SCAN's, whose gap is 4.98 eV with the supercell's settings. Unless it is said below, a deep level stays put while those edges move, so its depth changes by that edge's shift.", "The defect's levels aren't settled, since at a charge of +1 and −2 a run didn't finish or didn't settle.", "The study goes on without counting those runs of the defect, so none of the numbers below is settled. As the Fermi level rises through the gap, the defect's charge goes from +1 to −1, then −2, then −3. (+1/−1) lies 1.35 eV above the valence-band top and 4.82 eV below the conduction-band bottom. It takes more than one electron at once (negative U), and there the charge 0 lies 0.25 eV higher. (−1/−2) lies 2.27 eV above the valence-band top and 3.90 eV below the conduction-band bottom. (−2/−3) lies 2.51 eV above the valence-band top and 3.66 eV below the conduction-band bottom.", "At a charge of −3, its 3 nearest O (at first 1.77 to 1.88 Å away) move about 0.4 Å outwards. At a charge of −2, with one unpaired electron and 62% of the atoms' spin on one O, its 3 nearest O (at first 1.77 to 1.88 Å away) move by up to 0.4 Å outwards. At a charge of −1, its 3 nearest O (at first 1.77 to 1.88 Å away) move by up to 0.4 Å outwards and 0.3 Å inwards, and two O have formed a bond of 1.48 Å. At a charge of +1, one O atom nearby moves 1.5 Å towards the site, and then has 1 P at 1.65 Å and 1 As at 1.80 Å, while 2 other O atoms move 0.8 to 0.9 Å, and two O have formed a bond of 1.48 Å.", "Formation energy, not settled: 1.59 eV with the Fermi level in mid-gap (3.36 eV at the valence-band top and −7.66 eV at the conduction-band bottom), under the conditions of growth that favour the defect most, with a chemical potential, counted from the element at 0 K, of −1.50 eV for As, in equilibrium with solid Ba₂P₂O₇ from the Materials Project, solid BaAs₂O₆ (structure by analogy) and solid BaP₂O₆ from the Materials Project. Under the conditions that favour it least, it costs 1.50 eV more. Where the energy is below zero, the defect would form until it had moved the Fermi level.", "At a charge of −2 the defect can capture an electron from the conduction-band bottom, which frees 3.66 eV. Its luminescence isn't settled, since its levels aren't, so these numbers are only for information. The atoms then move, by 6.9 amu^½ Å in mass-weighted distance, and give 1.83 eV to phonons, so the emission peaks at 1.82 eV. Of that relaxation, 0.62 eV is the correction for the cell's size, mostly for the ions' polarisation beyond it. The motion and its forces are only those within the cell. By the forces that set off that motion, the phonons' mean energy is 74 meV, and so the Huang–Rhys factor is 25. That makes the band 0.87 eV wide at half its height in the cold, and 0.92 eV at 300 K. The two states' parabolas cross 0.45 eV up, which is the classical barrier to capture without light. Any error in HSE06's gap passes into these energies.", "At a charge of +3, +1 and −2 at least one starting structure didn't settle, or rearranged the whole cell, and is left out. At a charge of −1 or above, the vacancy's holes can bond the anions around it in many ways. So further starting structures brought those anions together, or moved one towards the empty site. The most promising new structures, if any, were also relaxed in r²SCAN, and count where it finds them clearly lower. A still lower one isn't ruled out."], "on_the_method": {"known_error": "This sort of defect wasn't checked systematically, but donors' levels deeper than 0.1 eV were 0.4 eV from measured ones on average, and anion vacancies' 0.6 eV; formation energies were 0.5 eV off for Schottky and Frenkel pairs, nearly all in halides, and a like calculation of neutral oxygen vacancies was 0.8 eV off."}}, "run_times": {"this_property": ["Our DFT code, r²SCAN single point (50 atoms, 15 k-points): 16 s on 16 vCPUs (Intel Xeon).", "Our DFT code, HSE06 single point with band energies (50 atoms, 9 k-points, bands at 3 k-points): 8.6 min on 16 vCPUs (Intel Xeon).", "Our DFT code, r²SCAN single point with band energies (50 atoms, 36 k-points, bands at 4 k-points): 11 s on 16 vCPUs (AMD EPYC).", "Our DFT code, r²SCAN DFPT Γ-point phonons, permittivity and Born charges with their ground state (50 atoms, 15 k-points, further k-points of its own for the field's response): 4.7 min on 16 vCPUs (Intel Xeon).", "pydefect, finite-size charge corrections, 42 runs: 2 to 4 s each on 4 vCPUs, summing to 1.8 min.", "Its runs, timed or not, include those on the perfect crystal, and any on an element, but not those behind its hull of competing phases."]}}